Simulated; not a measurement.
{"formula": "NaAmS2", "space_group": "R-3m", "property": "Bader charges", "method": {"name": "r²SCAN, with Bader's analysis of the density", "program": "our DFT code", "known_error": "In our tests on over 100 crystals, our DFT code's and VASP's mean charges of an element differed by 0.01 e in the median, and by about 0.3 e at most, in perchlorates, where our DFT code's match a calculation with all the electrons."}, "notes": ["A Bader charge is not an oxidation state: in a salt it's usually smaller, and in an alloy it also counts how the atoms share the space.", "Our own script averages the atoms' charges, and gives any maximum of the density on a bond between two like atoms of a non-metal or metalloid to those atoms.", "Electrons between the atoms, as in an electride, count as an atom's unless the density has a maximum there.", "The values leave out spin–orbit coupling.", "The remaining notes are on the crystal's structure and ground state.", "Nearly all the compounds of Am from which the hull is built are copies of like elements' compounds, so a missing competing phase is likelier than usual.", "A partly filled 5f shell has several states in r²SCAN, and a calculation can end in one that is up to 0.1 eV per atom above the lowest, with another gap and another ranking of the magnetic orders. In our tests against measurement, r²SCAN bound trivalent americium too weakly, by about 0.8 eV for each Am atom, and tetravalent by 0.4. So it can make americium divalent where it really isn't.", "The ground state's moments on americium are the spins alone, without the orbital moments that spin–orbit coupling brings. In trivalent americium, the usual kind, the orbital moment cancels the spin, so americium may really have no moment.", "r²SCAN puts the filled 5f levels of americium too high and the empty ones too low, which can close a gap, and then makes its magnetic order unreliable.", "r²SCAN can give a metal moments that are too large, or that the real one lacks, and can choose the wrong order."], "values": {"mean_charges_e": {"Na": 0.87, "Am": 1.74, "S": -1.3}, "mean_basin_volumes_Å3": {"Na": 9.5, "Am": 20.1, "S": 32.5}}, "structure": {"cell": {"a": 4.099, "c": 19.535}, "sites": [["Na", "3a", 0, 0, 0], ["Am", "3b", 0, 0, 0.5], ["S", "6c", 0, 0, 0.2431]], "relaxed_in": "r²SCAN", "starting_structure": "a guess, made by putting other elements into another crystal's structure, with its cell estimated from like compounds, by learned potentials and a fit to DFT's volumes"}, "ground_state": {"method": "r²SCAN", "program": "our DFT code", "energy_above_hull_meV_per_atom": 0, "magnetic_order": "ferromagnetic"}, "run_times": {"this_property": ["Our DFT code, r²SCAN single point with Bader charges (4 atoms, 2,704 k-points, spin-polarised): 14 s on 16 vCPUs (AMD EPYC)."]}}